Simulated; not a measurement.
{"formula": "(HCl)2(Br2)", "space_group": "P-1", "property": "Bader charges", "method": {"name": "r²SCAN+rVV10, with Bader's analysis of the density", "program": "our DFT code", "known_error": "In our tests on over 100 crystals, our DFT code's and VASP's mean charges of an element differed by 0.01 e in the median, and by about 0.3 e at most, in perchlorates, where our DFT code's match a calculation with all the electrons."}, "notes": ["A Bader charge is not an oxidation state: in a salt it's usually smaller, and in an alloy it also counts how the atoms share the space.", "Our own script averages the atoms' charges, and gives any maximum of the density on a bond between two like atoms of a non-metal or metalloid to those atoms.", "The remaining notes are on the crystal's structure and ground state.", "In a crystal of molecules, the gap in r²SCAN+rVV10 was typically 35 to 45% narrower than by G₀W₀ in our tests."], "caution": "The crystal's structure or ground state is in some doubt; see the notes after the results.", "structure": {"cell": {"a": 3.933, "b": 5.735, "c": 6.528, "alpha": 110.66, "beta": 94.87, "gamma": 90.13}, "sites": [["H", "2i", 0.308, 0.2434, 0.0484], ["Br", "2i", 0.4064, 0.698, 0.6], ["Cl", "2i", 0.1509, 0.2029, 0.8543]], "relaxed_in": "r²SCAN+rVV10", "starting_structure": "a calculated one from the Alexandria database"}, "values": {"mean_charges_e": {"H": 0.35, "Br": -0.02, "Cl": -0.33}, "mean_basin_volumes_Å3": {"H": 4.2, "Br": 32.7, "Cl": 31.7}}, "ground_state": {"method": "r²SCAN+rVV10", "program": "our DFT code", "energy_above_hull_meV_per_atom": 22, "magnetic_order": "none"}, "notes_on_the_results": {"notes": ["The remaining notes are on the crystal's structure and ground state.", "The crystal's relaxation moved far from the starting structure."]}, "run_times": {"this_property": ["Our DFT code, r²SCAN+rVV10 single point with Bader charges (6 atoms, 300 k-points): 10 s on 16 vCPUs (Intel Xeon)."]}}